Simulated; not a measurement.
{"formula": "Fe2HfSb", "space_group": "Fm-3m", "property": "orbital make-up of the electronic states", "method": {"name": "r²SCAN, with Löwdin's projections of the states", "program": "our DFT code", "known_error": "In our tests on 61 crystals, our DFT code and VASP agreed within 0.05 eV on a centre and 1 point on a share nine times in ten, but another choice of orbitals often changes a share by 10 to 60% of itself, and typically moves a centre by 0.1 eV, or by 0.3 for an early metal's d and 0.7 for a metal's p."}, "notes": ["Our DFT code projects the states on free atoms' orbitals, made orthogonal by Löwdin's method, and our own script averages over energy, so counts and shares are approximate.", "A shell's centre is the mean energy of the middle 80% of its filled states, over all its element's atoms, and its marks are the means around their 10% and 90% points. Its count includes its share of the bonds, so a formally empty shell has one too.", "Energies are from the Fermi level, and states are counted down to −12 eV, or −17 for Hf 5d, Sb 5s and Sb 5p. A shell may have gaps between its marks, so its centre is a mean and needn't be a level. Weight in a distant band can pull a mark far out, and the centre too.", "Densities of states are of both spins, and are converged to about 5%, except beside narrow peaks and in dips. Those at the Fermi level are averaged over about 0.1 eV, so beside a steep edge they take in its tail.", "The rest of the states lies in shells that aren't named, such as most elements' outer s, or in no orbital, as between the atoms. Most metals' empty p shells aren't projected on, so their neighbours' counts and shares take in part of that weight.", "These states are calculated without spin–orbit coupling, which would split Hf 5d and Sb 5p.", "The remaining notes are on the crystal's structure and ground state.", "r²SCAN puts the magnetic metals Cr, Fe and Co too low in energy beside many of their compounds, so one that has been made can seem unstable, most of all where that element is among its competing phases.", "r²SCAN can give a metal moments that are too large, or that the real one lacks, and can choose the wrong order."], "caution": "The crystal's structure or ground state is in some doubt; see the notes after the results.", "values": {"filled_shells": {"Fe 3d": {"electrons_per_atom": 7.0, "centre_eV": -1.87, "lower_mark_eV": -3.8, "upper_mark_eV": -0.6}, "Hf 5d": {"electrons_per_atom": 3.4, "centre_eV": -2.87, "lower_mark_eV": -7.1, "upper_mark_eV": -1.0}, "Sb 5s": {"electrons_per_atom": 1.4, "centre_eV": -11.34, "lower_mark_eV": -12.1, "upper_mark_eV": -8.5}, "Sb 5p": {"electrons_per_atom": 3.5, "centre_eV": -5.07, "lower_mark_eV": -6.8, "upper_mark_eV": -2.6}}, "states_at_the_fermi_level_per_eV_per_atom": 0.29, "mean_states_per_eV_per_atom_in_ranges_from_the_fermi_level": {"−1.5 to 0 eV": 1.18, "−0.3 to 0 eV": 0.46, "0 to 0.3 eV": 0.32, "0 to 1.5 eV": 0.42}, "shares_at_the_fermi_level_percent": {"Fe 3d": 71, "Hf 5d": 9, "Sb 5p": 8, "Sb 5s": 1, "the rest": 11}, "states_at_the_fermi_level_per_eV_per_atom_of_its_element": {"Fe 3d": 0.41, "Hf 5d": 0.11, "Sb 5s": 0.009, "Sb 5p": 0.088}}, "structure": {"cell": {"a": 6.233}, "sites": [["Fe", "8c", 0.25, 0.25, 0.25], ["Hf", "4a", 0, 0, 0], ["Sb", "4b", 0.5, 0.5, 0.5]], "relaxed_in": "r²SCAN", "starting_structure": "a calculated one from the Alexandria database"}, "ground_state": {"method": "r²SCAN", "program": "our DFT code", "energy_above_hull_meV_per_atom": 219, "magnetic_order": "antiferromagnetic"}, "notes_on_the_results": {"notes": ["Within 1.5 eV of the Fermi level the density of states, per eV and atom and averaged over about 0.1 eV, is highest (1.85) at −1.05 eV. It stays above half of that from −2.48 to −0.53 eV, which reaches beyond those 1.5 eV. Within 1.5 eV of the Fermi level it is lowest (0.25) at +1.00 eV.", "The remaining notes are on the crystal's structure and ground state.", "Another structure of this formula, one built by analogy with a form of Ni₂HfSb, in space group P6_3/mmc, lies 26 meV per atom below the crystal.", "In its magnetic order, a distortion strains the crystal by up to 2.2%, which is averaged out in the structure that is given."]}, "run_times": {"this_property": ["Our DFT code, r²SCAN single point with density of states (8 atoms, 384 k-points, 2,475-point k-mesh for the density of states, spin-polarised): 73 s on 16 vCPUs (Intel Xeon)."]}}